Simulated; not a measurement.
{"formula": "Tl4Tb3YS8", "space_group": "R-3m", "property": "refractive index and optical absorption", "method": {"name": "r²SCAN+rVV10 by independent particles, moved to HSE06's gap, without excitons, local fields, phonons or spin–orbit coupling", "program": "our DFT code", "known_error": "We have no test with 4f electrons held in the core, and in our tests on 54 other crystals with direct gaps over 1.2 eV, it missed the refractive index measured below the gap by 3% on average."}, "notes": ["If p, d or f levels of Tl form a band edge, spin–orbit coupling mixes them, which can brighten a weak or forbidden transition, though not one that parity forbids, and can shrink the spread between polarisations. The 4f electrons of Tb are held in the core, so every transition from or to them is missing, and the real crystal can absorb light below these onsets.", "Spin–orbit coupling, which is left out, narrows the band gap by an estimated 0.12 eV, and may move the onsets by as much.", "The onsets share the error of HSE06's gap. In our tests on six semiconductors with 4f electrons in the core, HSE06's gap was narrower than the measured one, mostly an edge of absorption, by 0.35 eV on average and by up to 0.6.", "Coordinates of k are in the reciprocal axes of the conventional cell.", "The remaining notes are on the crystal's structure and ground state.", "Tb is calculated as trivalent, with its 4f electrons held in the core, so their moment and levels are left out. Its PAW file is pslibrary's, regenerated with an added f projector that was set by agreement with VASP.", "The gap in r²SCAN+rVV10 is typically 20 to 30% too narrow, by our tests.", "With spin–orbit coupling a gap in r²SCAN+rVV10 is usually too narrow, so it needn't be nearer the real one than the gap without.", "The ground state's values with spin–orbit coupling are our DFT code's without it, plus the changes that VASP finds in r²SCAN, since our DFT code can't add it with our PAW files that hold 4f electrons in the core."], "caution": "The crystal's structure or ground state is in some doubt; see the notes after the results.", "values": {"refractive_index_at_long_wavelengths": 2.58, "electronic_permittivity": 6.65, "refractive_index_at_589_nm": 2.75, "refractive_index_at_589_nm_by_polarisation": {"across c": 2.72, "along c": 2.82}, "birefringence_at_long_wavelengths": 0.074, "birefringence_at_589_nm": 0.093, "abbe_number": null, "onset_of_direct_absorption_at_1_per_μm_eV": 3.24, "onset_above_band_gap_eV": 1.15, "onset_of_direct_absorption_at_10_per_μm_eV": 3.74, "direct_absorption_at_589_nm_per_μm": 0, "efficiency_of_an_ideal_solar_cell_0.5_μm_thick_by_direct_absorption_percent": 1.6}, "structure": {"cell": {"a": 8.006, "c": 22.367}, "sites": [["Tl", "3a", 0, 0, 0], ["Tl", "9e", 0.5, 0, 0], ["Tb", "9d", 0.5, 0, 0.5], ["Y", "3b", 0, 0, 0.5], ["S", "6c", 0, 0, 0.2337], ["S", "18h", 0.1663, 0.8337, 0.5669]], "relaxed_in": "r²SCAN+rVV10", "starting_structure": "a calculated one from the Alexandria database"}, "ground_state": {"method": "r²SCAN+rVV10", "program": "our DFT code", "energy_above_hull_meV_per_atom": 0, "magnetic_order_without_4f_moments": "none"}, "notes_on_the_results": {"notes": ["Every transition is moved up by 0.44 eV, which makes the least direct gap 2.34 eV, as in HSE06. The band gap in HSE06 is 2.09 eV, and without phonons nothing is absorbed between the two. The calculated cell is nearly 4 copies of a smaller one, whose bands it folds together, so the least direct gap here may be an indirect gap of that smaller cell.", "The transition across r²SCAN+rVV10's least direct gap, at the zone-boundary point k = (0, 0, 1.5) in this cell's folded zone, is forbidden or nearly so: its Kane energy 2|p|²/m is under 0.01 eV. The first transition at that point whose mean Kane energy is 1 eV or more lies 0.87 eV higher.", "Direct absorption that is under 1 per μm, but can still matter in a thick piece, begins at the least direct gap of 2.34 eV.", "Some polarisation reaches 1 per μm at 3.21 eV, and at 3.31 eV all of them do, a spread of 0.11 eV. By axis, it is first reached at 3.31 eV across c and 3.21 eV along c.", "Up to 9 eV, the mean ε₂, smoothed by 0.1 eV, has peaks of 15 at 4.6 eV and 3.6 at 8.0 eV.", "The mean index rises by 0.1493 from 656 to 486 nm, for an Abbe number of 11.8, which doesn't count, since the crystal absorbs at or near those wavelengths.", "Sunlight (AM1.5G) offers 12.7 mA/cm² above the band gap of 2.09 eV, of which a film 500 nm thick on a mirror, with no reflection at its front, absorbs 1.0 by direct transitions. With only the radiative loss of a perfect absorber with that gap, a film's efficiency would be 1.6%.", "The remaining notes are on the crystal's structure and ground state.", "The ground state's band edges weren't searched for again with spin–orbit coupling, so its gap with that may be too wide."]}, "run_times": {"this_property": ["Our DFT code, HSE06 single point with band energies (16 atoms, 25 k-points, bands at 1 k-point): 75 s on 16 vCPUs (Intel Xeon).", "Our DFT code, r²SCAN+rVV10 single point with independent-particle optics (16 atoms, 50 k-points, 167 bands, k·p interpolation between the k-points): 2.3 min on 4 vCPUs (Intel Xeon).", "Our DFT code, r²SCAN+rVV10 single point with independent-particle optics (16 atoms, 50 k-points, 1 k-point for the optics, 49 empty bands): 47 s on 4 vCPUs (Intel Xeon).", "Together these used 32 vCPU-minutes."]}}